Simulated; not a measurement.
{"series": "Core levels of the products of the adsorption of Pt(MeCp)Me3 on the metals, nitrides and oxides that meet in selective deposition", "what_changes": "the surface", "about": "These values are gathered from the members' own records, and the series may have further members that aren't given here. A pair of members is compared in the methods that have both. The methods disagree on it if two put it in opposite orders, each by more than any stated margin, and it's otherwise too close to tell if one is within that margin. Signs are counted likewise. A percentage is null where the mean size is within the margin. Agreement between methods doesn't show that they're right.", "quantities": [{"quantity": "Pt 4f7/2 binding energy from the Fermi level, in eV", "methods_and_checks": ["Plane-wave PAW DFT in VASP 6.6.1, as the difference of total energies with and without a core hole, corrected on a surface for the hole's periodic images. Each functional takes the same structure, which r²SCAN+rVV10 in our DFT code relaxed, mostly from a learned potential's proposal. Each element's binding energies are tied to one measured line, so the functionals' agreement on their size shows little, and it's their changes between members that test them. The runs have a frozen core, and on our test molecules r²SCAN's 2p shifts of Al, Si, P and S were on average 6 to 7% larger than all-electron PySCF's, by up to 0.6 eV, and some metals' were off by as large a share or more. A small shift whose initial- and final-state parts nearly cancel can be off by a larger one. A member with unlike atoms of an element gives the sort that its note names. Unless the quantity names an element, that atom can be of another element from one member to the next, as the one that binds comes first. Outside metals each face has its own zero, its vacuum level, so a change of binding energy between faces includes that of their potentials, and spectra wouldn't show it as it stands. Members can differ in their site and coverage, and their own records have the known errors."], "members": [{"member": "bare Co(0001)", "note": "4f7/2 of Pt in C7H10Pt, bonded to 3 C, and to 3 Co of the surface; its sort is unchecked against measurements", "r²SCAN": 71.41, "RPBE": 71.33, "PBEsol": 71.29}, {"member": "bare Ru(0001)", "note": "4f7/2 of Pt in C2H6Pt, bonded to 2 C, and to 3 Ru of the surface; its sort is unchecked against measurements", "r²SCAN": 71.84, "RPBE": 71.67, "PBEsol": 71.6}, {"member": "bare W(110)", "note": "4f7/2 of Pt in C8H13Pt, bonded to 4 C, and to 4 W of the surface; its sort is unchecked against measurements", "r²SCAN": 72.6, "RPBE": 72.45, "PBEsol": 72.37}], "agreement": {"margin": 0.1, "all methods": {"on_each_member's_sign": {"agree": 3, "disagree": 0}, "on_each_pair's_order": {"agree": 3, "disagree": 0}}, "RPBE against r²SCAN": {"on_each_member's_sign": {"agree": 3, "disagree": 0}, "on_each_pair's_order": {"agree": 3, "disagree": 0}, "mean_difference": -0.133, "mean_absolute_difference_as_percent_of_the_mean_size": 0.2, "mean_absolute_difference_in_changes_between_members_as_percent_of_their_mean_size": 7.6}, "PBEsol against r²SCAN": {"on_each_member's_sign": {"agree": 3, "disagree": 0}, "on_each_pair's_order": {"agree": 3, "disagree": 0}, "mean_difference": -0.197, "mean_absolute_difference_as_percent_of_the_mean_size": 0.3, "mean_absolute_difference_in_changes_between_members_as_percent_of_their_mean_size": 10.1}}}, {"quantity": "shift from free Pt(MeCp)Me3's Pt bonded to 8 C, in eV", "methods_and_checks": ["Plane-wave PAW DFT in VASP 6.6.1, as the difference of total energies with and without a core hole, corrected on a surface for the hole's periodic images. Each functional takes the same structure, which r²SCAN+rVV10 in our DFT code relaxed, mostly from a learned potential's proposal. Each element's binding energies are tied to one measured line, so the functionals' agreement on their size shows little, and it's their changes between members that test them. The runs have a frozen core, and on our test molecules r²SCAN's 2p shifts of Al, Si, P and S were on average 6 to 7% larger than all-electron PySCF's, by up to 0.6 eV, and some metals' were off by as large a share or more. A small shift whose initial- and final-state parts nearly cancel can be off by a larger one. A member with unlike atoms of an element gives the sort that its note names. Unless the quantity names an element, that atom can be of another element from one member to the next, as the one that binds comes first. Outside metals each face has its own zero, its vacuum level, so a change of binding energy between faces includes that of their potentials, and spectra wouldn't show it as it stands. Members can differ in their site and coverage, and their own records have the known errors."], "members": [{"member": "bare Co(0001)", "note": "4f7/2 of Pt in C7H10Pt, bonded to 3 C, and to 3 Co of the surface; counted from free Pt(MeCp)Me3's Pt bonded to 8 C; its sort is unchecked against measurements", "r²SCAN": -2.57, "RPBE": -2.61, "PBEsol": -2.31}, {"member": "bare Ru(0001)", "note": "4f7/2 of Pt in C2H6Pt, bonded to 2 C, and to 3 Ru of the surface; counted from free Pt(MeCp)Me3's Pt bonded to 8 C; its sort is unchecked against measurements", "r²SCAN": -2.11, "RPBE": -2.19, "PBEsol": -1.93}, {"member": "bare W(110)", "note": "4f7/2 of Pt in C8H13Pt, bonded to 4 C, and to 4 W of the surface; counted from free Pt(MeCp)Me3's Pt bonded to 8 C; its sort is unchecked against measurements", "r²SCAN": -1.48, "RPBE": -1.59, "PBEsol": -1.42}], "agreement": {"margin": 0.1, "all methods": {"on_each_member's_sign": {"agree": 3, "disagree": 0}, "on_each_pair's_order": {"agree": 3, "disagree": 0}}, "RPBE against r²SCAN": {"on_each_member's_sign": {"agree": 3, "disagree": 0}, "on_each_pair's_order": {"agree": 3, "disagree": 0}, "mean_difference": -0.0767, "mean_absolute_difference_as_percent_of_the_mean_size": 3.7, "mean_absolute_difference_in_changes_between_members_as_percent_of_their_mean_size": 6.4}, "PBEsol against r²SCAN": {"on_each_member's_sign": {"agree": 3, "disagree": 0}, "on_each_pair's_order": {"agree": 3, "disagree": 0}, "mean_difference": 0.167, "mean_absolute_difference_as_percent_of_the_mean_size": 8.1, "mean_absolute_difference_in_changes_between_members_as_percent_of_their_mean_size": 18.3}}}, {"quantity": "C 1s binding energy from the Fermi level, in eV", "methods_and_checks": ["Plane-wave PAW DFT in VASP 6.6.1, as the difference of total energies with and without a core hole, corrected on a surface for the hole's periodic images. Each functional takes the same structure, which r²SCAN+rVV10 in our DFT code relaxed, mostly from a learned potential's proposal. Each element's binding energies are tied to one measured line, so the functionals' agreement on their size shows little, and it's their changes between members that test them. The runs have a frozen core, and on our test molecules r²SCAN's 2p shifts of Al, Si, P and S were on average 6 to 7% larger than all-electron PySCF's, by up to 0.6 eV, and some metals' were off by as large a share or more. A small shift whose initial- and final-state parts nearly cancel can be off by a larger one. A member with unlike atoms of an element gives the sort that its note names. Unless the quantity names an element, that atom can be of another element from one member to the next, as the one that binds comes first. Outside metals each face has its own zero, its vacuum level, so a change of binding energy between faces includes that of their potentials, and spectra wouldn't show it as it stands. Members can differ in their site and coverage, and their own records have the known errors."], "members": [{"member": "bare Co(0001)", "note": "1s of C in CH3, bonded to 3 H, and to 3 Co of the surface; its sort is unchecked against measurements", "r²SCAN": 283.56, "RPBE": 283.66, "PBEsol": 283.71}, {"member": "bare Ru(0001)", "note": "1s of C in CH3, bonded to 3 H, and to 3 Ru of the surface; its sort is unchecked against measurements", "r²SCAN": 284.21, "RPBE": 284.27, "PBEsol": 284.33}, {"member": "bare W(110)", "note": "1s of C in CH3, bonded to 3 H, and to 3 W of the surface; its sort is unchecked against measurements", "r²SCAN": 284.14, "RPBE": 284.2, "PBEsol": 284.25}], "agreement": {"margin": 0.1, "all methods": {"on_each_member's_sign": {"agree": 3, "disagree": 0}, "on_each_pair's_order": {"agree": 2, "disagree": 0, "too_close_to_tell": 1}}, "RPBE against r²SCAN": {"on_each_member's_sign": {"agree": 3, "disagree": 0}, "on_each_pair's_order": {"agree": 2, "disagree": 0, "too_close_to_tell": 1}, "mean_difference": 0.0733, "mean_absolute_difference_as_percent_of_the_mean_size": 0.0, "mean_absolute_difference_in_changes_between_members_as_percent_of_their_mean_size": 6.2}, "PBEsol against r²SCAN": {"on_each_member's_sign": {"agree": 3, "disagree": 0}, "on_each_pair's_order": {"agree": 2, "disagree": 0, "too_close_to_tell": 1}, "mean_difference": 0.127, "mean_absolute_difference_as_percent_of_the_mean_size": 0.0, "mean_absolute_difference_in_changes_between_members_as_percent_of_their_mean_size": 6.2}}}, {"quantity": "shift from free Pt(MeCp)Me3's C bonded to 3 H and Pt, in eV", "methods_and_checks": ["Plane-wave PAW DFT in VASP 6.6.1, as the difference of total energies with and without a core hole, corrected on a surface for the hole's periodic images. Each functional takes the same structure, which r²SCAN+rVV10 in our DFT code relaxed, mostly from a learned potential's proposal. Each element's binding energies are tied to one measured line, so the functionals' agreement on their size shows little, and it's their changes between members that test them. The runs have a frozen core, and on our test molecules r²SCAN's 2p shifts of Al, Si, P and S were on average 6 to 7% larger than all-electron PySCF's, by up to 0.6 eV, and some metals' were off by as large a share or more. A small shift whose initial- and final-state parts nearly cancel can be off by a larger one. A member with unlike atoms of an element gives the sort that its note names. Unless the quantity names an element, that atom can be of another element from one member to the next, as the one that binds comes first. Outside metals each face has its own zero, its vacuum level, so a change of binding energy between faces includes that of their potentials, and spectra wouldn't show it as it stands. Members can differ in their site and coverage, and their own records have the known errors."], "members": [{"member": "bare Co(0001)", "note": "1s of C in CH3, bonded to 3 H, and to 3 Co of the surface; counted from free Pt(MeCp)Me3's C bonded to 3 H and Pt; its sort is unchecked against measurements", "r²SCAN": -0.7, "RPBE": -0.82, "PBEsol": -0.56}, {"member": "bare Ru(0001)", "note": "1s of C in CH3, bonded to 3 H, and to 3 Ru of the surface; counted from free Pt(MeCp)Me3's C bonded to 3 H and Pt; its sort is unchecked against measurements", "r²SCAN": -0.02, "RPBE": -0.13, "PBEsol": 0.12}, {"member": "bare W(110)", "note": "1s of C in CH3, bonded to 3 H, and to 3 W of the surface; counted from free Pt(MeCp)Me3's C bonded to 3 H and Pt; its sort is unchecked against measurements", "r²SCAN": -0.22, "RPBE": -0.38, "PBEsol": -0.21}], "agreement": {"margin": 0.1, "all methods": {"on_each_member's_sign": {"agree": 2, "disagree": 1}, "on_each_pair's_order": {"agree": 3, "disagree": 0}}, "RPBE against r²SCAN": {"on_each_member's_sign": {"agree": 2, "disagree": 0, "too_close_to_tell": 1}, "on_each_pair's_order": {"agree": 3, "disagree": 0}, "mean_difference": -0.13, "mean_absolute_difference_as_percent_of_the_mean_size": 41.5, "mean_absolute_difference_in_changes_between_members_as_percent_of_their_mean_size": 7.4}, "PBEsol against r²SCAN": {"on_each_member's_sign": {"agree": 2, "disagree": 0, "too_close_to_tell": 1}, "on_each_pair's_order": {"agree": 3, "disagree": 0}, "mean_difference": 0.0967, "mean_absolute_difference_as_percent_of_the_mean_size": 30.9, "mean_absolute_difference_in_changes_between_members_as_percent_of_their_mean_size": 19.1}}}, {"quantity": "shift from free Pt(MeCp)Me3's C bonded to H, 2 C and Pt, in eV", "methods_and_checks": ["Plane-wave PAW DFT in VASP 6.6.1, as the difference of total energies with and without a core hole, corrected on a surface for the hole's periodic images. Each functional takes the same structure, which r²SCAN+rVV10 in our DFT code relaxed, mostly from a learned potential's proposal. Each element's binding energies are tied to one measured line, so the functionals' agreement on their size shows little, and it's their changes between members that test them. The runs have a frozen core, and on our test molecules r²SCAN's 2p shifts of Al, Si, P and S were on average 6 to 7% larger than all-electron PySCF's, by up to 0.6 eV, and some metals' were off by as large a share or more. A small shift whose initial- and final-state parts nearly cancel can be off by a larger one. A member with unlike atoms of an element gives the sort that its note names. Unless the quantity names an element, that atom can be of another element from one member to the next, as the one that binds comes first. Outside metals each face has its own zero, its vacuum level, so a change of binding energy between faces includes that of their potentials, and spectra wouldn't show it as it stands. Members can differ in their site and coverage, and their own records have the known errors."], "members": [{"member": "bare Co(0001)", "note": "1s of C in C7H10Pt, bonded to H and 2 C, and to 2 Co of the surface; counted from free Pt(MeCp)Me3's C bonded to H, 2 C and Pt (the mean of 2 such atoms, at 290.23 eV in r²SCAN, which lie from 290.20 to 290.27); its sort is unchecked against measurements", "r²SCAN": -1.04, "RPBE": -1.1, "PBEsol": -0.85}, {"member": "bare Ru(0001)", "note": "1s of C in C6H7, bonded to H and 2 C, and to Ru of the surface; counted from free Pt(MeCp)Me3's C bonded to H, 2 C and Pt (the mean of 2 such atoms, at 290.23 eV in r²SCAN, which lie from 290.20 to 290.27); its sort is unchecked against measurements. Of its like atoms that share a line, only the one with the hole gives the shift. They differ in the gas, so a step to another member can include a change of atom.", "r²SCAN": -1.17, "RPBE": -1.26, "PBEsol": -1.04}, {"member": "bare W(110)", "note": "1s of C in C8H13Pt, bonded to H and 2 C, and to 2 W of the surface; counted from free Pt(MeCp)Me3's C bonded to H, 2 C and Pt (the mean of 2 such atoms, at 289.99 eV in r²SCAN); its sort is unchecked against measurements. Of its like atoms that share a line, only the one with the hole gives the shift. They differ in the gas, so a step to another member can include a change of atom.", "r²SCAN": -0.77, "RPBE": -0.89, "PBEsol": -0.73}], "agreement": {"margin": 0.1, "all methods": {"on_each_member's_sign": {"agree": 3, "disagree": 0}, "on_each_pair's_order": {"agree": 3, "disagree": 0}}, "RPBE against r²SCAN": {"on_each_member's_sign": {"agree": 3, "disagree": 0}, "on_each_pair's_order": {"agree": 3, "disagree": 0}, "mean_difference": -0.09, "mean_absolute_difference_as_percent_of_the_mean_size": 9.1, "mean_absolute_difference_in_changes_between_members_as_percent_of_their_mean_size": 15.0}, "PBEsol against r²SCAN": {"on_each_member's_sign": {"agree": 3, "disagree": 0}, "on_each_pair's_order": {"agree": 3, "disagree": 0}, "mean_difference": 0.12, "mean_absolute_difference_as_percent_of_the_mean_size": 12.1, "mean_absolute_difference_in_changes_between_members_as_percent_of_their_mean_size": 37.5}}}, {"quantity": "shift from free Pt(MeCp)Me3's C bonded to 3 C and Pt, in eV", "methods_and_checks": ["Plane-wave PAW DFT in VASP 6.6.1, as the difference of total energies with and without a core hole, corrected on a surface for the hole's periodic images. Each functional takes the same structure, which r²SCAN+rVV10 in our DFT code relaxed, mostly from a learned potential's proposal. Each element's binding energies are tied to one measured line, so the functionals' agreement on their size shows little, and it's their changes between members that test them. The runs have a frozen core, and on our test molecules r²SCAN's 2p shifts of Al, Si, P and S were on average 6 to 7% larger than all-electron PySCF's, by up to 0.6 eV, and some metals' were off by as large a share or more. A small shift whose initial- and final-state parts nearly cancel can be off by a larger one. A member with unlike atoms of an element gives the sort that its note names. Unless the quantity names an element, that atom can be of another element from one member to the next, as the one that binds comes first. Outside metals each face has its own zero, its vacuum level, so a change of binding energy between faces includes that of their potentials, and spectra wouldn't show it as it stands. Members can differ in their site and coverage, and their own records have the known errors."], "members": [{"member": "bare Co(0001)", "note": "1s of C in C7H10Pt, bonded to 3 C and Pt; counted from free Pt(MeCp)Me3's C bonded to 3 C and Pt; its sort is unchecked against measurements", "r²SCAN": -1.3, "RPBE": -1.41, "PBEsol": -1.18}, {"member": "bare Ru(0001)", "note": "1s of C in C6H7, bonded to 3 C, and to Ru of the surface; counted from free Pt(MeCp)Me3's C bonded to 3 C and Pt; its sort is unchecked against measurements", "r²SCAN": -1.3, "RPBE": -1.38, "PBEsol": -1.18}, {"member": "bare W(110)", "note": "1s of C in C8H13Pt, bonded to 3 C and Pt; counted from free Pt(MeCp)Me3's C bonded to 3 C and Pt; its sort is unchecked against measurements", "r²SCAN": -1.12, "RPBE": -1.26, "PBEsol": -1.08}], "agreement": {"margin": 0.1, "all methods": {"on_each_member's_sign": {"agree": 3, "disagree": 0}, "on_each_pair's_order": {"agree": 0, "disagree": 0, "too_close_to_tell": 3}}, "RPBE against r²SCAN": {"on_each_member's_sign": {"agree": 3, "disagree": 0}, "on_each_pair's_order": {"agree": 2, "disagree": 0, "too_close_to_tell": 1}, "mean_difference": -0.11, "mean_absolute_difference_as_percent_of_the_mean_size": 8.9, "mean_absolute_difference_in_changes_between_members_as_percent_of_their_mean_size": 33.3}, "PBEsol against r²SCAN": {"on_each_member's_sign": {"agree": 3, "disagree": 0}, "on_each_pair's_order": {"agree": 0, "disagree": 0, "too_close_to_tell": 3}, "mean_difference": 0.0933, "mean_absolute_difference_as_percent_of_the_mean_size": 7.5, "mean_absolute_difference_in_changes_between_members_as_percent_of_their_mean_size": 44.4}}}, {"quantity": "shift from free Pt(MeCp)Me3's C bonded to 3 H and C, in eV", "methods_and_checks": ["Plane-wave PAW DFT in VASP 6.6.1, as the difference of total energies with and without a core hole, corrected on a surface for the hole's periodic images. Each functional takes the same structure, which r²SCAN+rVV10 in our DFT code relaxed, mostly from a learned potential's proposal. Each element's binding energies are tied to one measured line, so the functionals' agreement on their size shows little, and it's their changes between members that test them. The runs have a frozen core, and on our test molecules r²SCAN's 2p shifts of Al, Si, P and S were on average 6 to 7% larger than all-electron PySCF's, by up to 0.6 eV, and some metals' were off by as large a share or more. A small shift whose initial- and final-state parts nearly cancel can be off by a larger one. A member with unlike atoms of an element gives the sort that its note names. Unless the quantity names an element, that atom can be of another element from one member to the next, as the one that binds comes first. Outside metals each face has its own zero, its vacuum level, so a change of binding energy between faces includes that of their potentials, and spectra wouldn't show it as it stands. Members can differ in their site and coverage, and their own records have the known errors."], "members": [{"member": "bare Co(0001)", "note": "1s of C in C7H10Pt, bonded to 3 H and C; counted from free Pt(MeCp)Me3's C bonded to 3 H and C; its own record has a doubt; its sort is unchecked against measurements. With a hole in every cell the work function is under 2 eV, so the species probably draws too many electrons.", "r²SCAN": -0.62, "RPBE": -0.69, "PBEsol": -0.52}, {"member": "bare Ru(0001)", "note": "1s of C in C6H7, bonded to 3 H and C; counted from free Pt(MeCp)Me3's C bonded to 3 H and C; its sort is unchecked against measurements", "r²SCAN": -1.3, "RPBE": -1.44, "PBEsol": -1.27}], "agreement": {"margin": 0.1, "all methods": {"on_each_member's_sign": {"agree": 2, "disagree": 0}, "on_each_pair's_order": {"agree": 1, "disagree": 0}}, "RPBE against r²SCAN": {"on_each_member's_sign": {"agree": 2, "disagree": 0}, "on_each_pair's_order": {"agree": 1, "disagree": 0}, "mean_difference": -0.105, "mean_absolute_difference_as_percent_of_the_mean_size": 10.9, "mean_absolute_difference_in_changes_between_members_as_percent_of_their_mean_size": 10.3}, "PBEsol against r²SCAN": {"on_each_member's_sign": {"agree": 2, "disagree": 0}, "on_each_pair's_order": {"agree": 1, "disagree": 0}, "mean_difference": 0.065, "mean_absolute_difference_as_percent_of_the_mean_size": 6.8, "mean_absolute_difference_in_changes_between_members_as_percent_of_their_mean_size": 10.3}}}, {"quantity": "shift from the substrate's own line, of a surface atom that the species has changed, in eV", "methods_and_checks": ["Plane-wave PAW DFT in VASP 6.6.1, as the difference of total energies with and without a core hole, corrected on a surface for the hole's periodic images. Each functional takes the same structure, which r²SCAN+rVV10 in our DFT code relaxed, mostly from a learned potential's proposal. Each element's binding energies are tied to one measured line, so the functionals' agreement on their size shows little, and it's their changes between members that test them. The runs have a frozen core, and on our test molecules r²SCAN's 2p shifts of Al, Si, P and S were on average 6 to 7% larger than all-electron PySCF's, by up to 0.6 eV, and some metals' were off by as large a share or more. A small shift whose initial- and final-state parts nearly cancel can be off by a larger one. A member with unlike atoms of an element gives the sort that its note names. Unless the quantity names an element, that atom can be of another element from one member to the next, as the one that binds comes first. Outside metals each face has its own zero, its vacuum level, so a change of binding energy between faces includes that of their potentials, and spectra wouldn't show it as it stands. Members can differ in their site and coverage, and their own records have the known errors."], "members": [{"member": "bare Co(0001)", "note": "2p3/2 of surface Co bonded to 9 Co, and to C of the species; its own record has a doubt; its sort is unchecked against measurements", "r²SCAN": -0.08, "RPBE": -0.13, "PBEsol": -0.13}, {"member": "bare Ru(0001)", "note": "3d5/2 of surface Ru bonded to 9 Ru, and to C of the species; its sort is unchecked against measurements", "r²SCAN": -0.28, "RPBE": -0.26, "PBEsol": -0.24}, {"member": "bare W(110)", "note": "4f7/2 of surface W bonded to 10 W, and to 2 C and Pt of the species; its sort is unchecked against measurements", "r²SCAN": 0.01, "RPBE": 0.01, "PBEsol": 0.01}], "agreement": {"margin": 0.1, "all methods": {"on_each_member's_sign": {"agree": 1, "disagree": 0, "too_close_to_tell": 2}, "on_each_pair's_order": {"agree": 2, "disagree": 0, "too_close_to_tell": 1}}, "RPBE against r²SCAN": {"on_each_member's_sign": {"agree": 1, "disagree": 0, "too_close_to_tell": 2}, "on_each_pair's_order": {"agree": 2, "disagree": 0, "too_close_to_tell": 1}, "mean_difference": -0.01, "mean_absolute_difference_as_percent_of_the_mean_size": 18.9, "mean_absolute_difference_in_changes_between_members_as_percent_of_their_mean_size": 24.1}, "PBEsol against r²SCAN": {"on_each_member's_sign": {"agree": 1, "disagree": 0, "too_close_to_tell": 2}, "on_each_pair's_order": {"agree": 2, "disagree": 0, "too_close_to_tell": 1}, "mean_difference": -0.00333, "mean_absolute_difference_as_percent_of_the_mean_size": 24.3, "mean_absolute_difference_in_changes_between_members_as_percent_of_their_mean_size": 31.0}}}]}